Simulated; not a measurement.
{"formula": "LiSrAlF6", "space_group": "P-31c", "property": "dielectric response", "method": {"name": "r²SCAN perturbation theory, at 0 K", "program": "dft", "known_error": "In our tests against measurements, in r²SCAN, electronic permittivities of main-group and closed-shell compounds were typically 4% too high (65 crystals), and static ones under 20 were 4% off (85, mostly measured at room temperature)."}, "notes": ["The indices and the reflectance, at normal incidence, hold well below the gap and above the vibrations, and the polarisability is by Clausius and Mossotti's relation. A single permittivity is a mean over directions, and the single index and the reflectance follow from the mean electronic permittivity. The principal indices are listed lowest first, and the birefringence is their spread.", "Tensors have x along a and y in the plane of a and b, and a Born tensor is that of the atom at its site's listed position, with a row for each direction of the field.", "The listed frequencies are harmonic, at Γ and transverse, with each degenerate set given once. Stability away from Γ wasn't calculated.", "The remaining notes are on the crystal's structure and ground state.", "The gap of a halide in r²SCAN is typically 25 to 35% too narrow, by our tests."], "structure": {"cell": {"a": 5.06, "c": 10.293}, "sites": [["Li", "2c", "1/3", "2/3", 0.25], ["Sr", "2b", 0, 0, 0], ["Al", "2d", "2/3", "1/3", 0.25], ["F", "12i", 0.029, 0.3862, 0.6491]], "relaxed_in": "r²SCAN", "starting_structure": "a calculated one from the Materials Project"}, "values": {"static_permittivity": 6.66, "electronic_permittivity": 1.97, "ionic_permittivity": 4.69, "refractive_index": 1.4, "principal_refractive_indices": [1.4, 1.4, 1.408], "birefringence": 0.008, "reflectance_below_the_gap": 0.028, "electronic_polarisability_Å3_per_formula_unit": 6.64, "static_permittivity_tensor": [[6.55, 0, 0], [0, 6.55, 0], [0, 0, 6.87]], "electronic_permittivity_tensor": [[1.96, 0, 0], [0, 1.96, 0], [0, 0, 1.98]], "born_charges_e": [{"site": "Li", "mean": 1.05, "tensor": [[1.11, 0, 0], [0, 1.11, 0], [0, 0, 0.94]]}, {"site": "Sr", "mean": 2.42, "tensor": [[2.33, -0.04, 0], [0.04, 2.33, 0], [0, 0, 2.6]]}, {"site": "Al", "mean": 2.82, "tensor": [[2.83, 0, 0], [0, 2.83, 0], [0, 0, 2.79]]}, {"site": "F", "mean": -1.05, "tensor": [[-0.95, -0.04, 0.02], [-0.06, -1.14, -0.32], [0.01, -0.31, -1.06]]}], "infrared_active_frequencies_cm-1": [93, 94, 118, 155, 237, 250, 287, 313, 366, 397, 406, 439, 576, 594], "permittivity_that_each_adds": [0.98, 0.93, 0.04, 0.74, 0.11, 0.38, 0.03, 0.13, 0.43, 0.04, 0.32, 0.0, 0.31, 0.24], "other_optical_frequencies_cm-1": [83, 109, 146, 173, 236, 236, 237, 247, 288, 319, 366, 377, 386, 409, 415, 439, 558, 562, 583, 707], "highest_polar_longitudinal_frequency_cm-1": 709}, "measured": ["Measured on LiSrAlF6 (P-31c): refractive index 1.41 (single crystal, Cr-doped).", "Measured on LiSrAlF6 (colquiriite, P-31c): refractive index 1.4 (single crystal, Cr-doped laser crystal)."], "ground_state": {"method": "r²SCAN", "program": "dft", "energy_above_hull_meV_per_atom": 0, "magnetic_order": "none"}, "notes_on_the_results": {"notes": ["Of the 4.69 that the ions add to the mean permittivity, 0.98 comes from the vibration at 93 cm⁻¹ (kinetic energy 69% F and 29% Sr), 0.93 from that at 94 cm⁻¹ (70% F and 29% Sr) and 0.74 from that at 155 cm⁻¹ (69% F and 28% Sr). The polar vibrations' mean frequency, weighted by what each adds and taken over inverse squares, is 132 cm⁻¹.", "The lowest optical vibration's kinetic energy is 83% F and 14% Al, and the highest one's 54% Al and 36% F.", "The structure's symmetry forbids piezoelectricity.", "The remaining notes are on the crystal's structure and ground state.", "The crystal's relaxation began in space group P2_1/c with 36 atoms in the primitive cell, and ended within 0.03 Å of the higher symmetry of space group P-31c."]}, "run_times": {"this_property": ["r²SCAN DFPT Γ-point phonons, permittivity and Born charges with their ground state (18 atoms, 48 k-points, further k-points of its own for the field's response): 29 s on 16 vCPUs (Intel Xeon)."]}}